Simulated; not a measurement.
{"formula": "Na3LiHf2O6", "space_group": "C2/m", "property": "Bader charges", "method": {"name": "r²SCAN, with Bader's analysis of the density", "program": "our DFT code", "known_error": "In our tests on over 100 crystals, our DFT code's and VASP's mean charges of an element differed by 0.01 e in the median, and by about 0.3 e at most, in perchlorates, where our DFT code's match a calculation with all the electrons."}, "notes": ["A Bader charge is not an oxidation state: in a salt it's usually smaller, and in an alloy it also counts how the atoms share the space.", "Our own script averages the atoms' charges, and gives any maximum of the density on a bond between two like atoms of a non-metal or metalloid to those atoms.", "The values leave out spin–orbit coupling.", "The remaining notes are on the crystal's structure and ground state.", "The gap in r²SCAN is typically 20 to 30% too narrow, by our tests."], "values": {"mean_charges_e": {"Na": 0.87, "Li": 0.91, "Hf": 2.63, "O": -1.46}, "mean_basin_volumes_Å3": {"Na": 7.9, "Li": 3.3, "Hf": 9.9, "O": 15.6}}, "structure": {"cell": {"a": 5.485, "b": 9.483, "c": 5.713, "beta": 108.71}, "sites": [["Na", "2a", 0, 0, 0], ["Na", "4g", 0, 0.3431, 0], ["Li", "2d", 0, 0.5, 0.5], ["Hf", "4h", 0, 0.1675, 0.5], ["O", "4i", 0.2127, 0, 0.7097], ["O", "8j", 0.2491, 0.3211, 0.7096]], "relaxed_in": "r²SCAN", "starting_structure": "a calculated one from the Alexandria database"}, "ground_state": {"method": "r²SCAN", "program": "our DFT code", "energy_above_hull_meV_per_atom": 4, "magnetic_order": "none"}, "run_times": {"this_property": ["Our DFT code, r²SCAN single point with Bader charges (12 atoms, 256 k-points): 25 s on 4 vCPUs (Intel Xeon)."]}}